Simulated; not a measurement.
{"formula": "SrGa2Te4", "space_group": "I422", "property": "dielectric response", "method": {"name": "r²SCAN perturbation theory for the field, and r²SCAN+rVV10 finite displacements for the vibrations, at 0 K", "program": "dft", "known_error": "In our tests against measurements, in r²SCAN, electronic permittivities of main-group and closed-shell compounds were typically 4% too high (65 crystals), and static ones under 20 were 4% off (85, mostly measured at room temperature)."}, "notes": ["In our tests on crystals that have gaps under 1.5 eV and no Pb or Bi, the electronic permittivity was up to 40% off.", "The indices and the reflectance, at normal incidence, hold well below the gap and above the vibrations, and the polarisability is by Clausius and Mossotti's relation. A single permittivity is a mean over directions, and the single index and the reflectance follow from the mean electronic permittivity. The principal indices are listed lowest first, and the birefringence is their spread.", "Tensors have x along a and y in the plane of a and b, and a Born tensor is that of the atom at its site's listed position, with a row for each direction of the field.", "The listed frequencies are harmonic, at Γ and transverse, with each degenerate set given once. Stability away from Γ wasn't calculated.", "The static permittivity is for a cell that keeps its shape, so it leaves out any part from a piezoelectric strain.", "The values leave out spin–orbit coupling.", "The remaining notes are on the crystal's structure and ground state.", "Without spin–orbit coupling, a narrow gap in r²SCAN+rVV10 of a compound of Sb, Te, Hg or Tl can be too wide as well as too narrow.", "With spin–orbit coupling a gap in r²SCAN+rVV10 is usually too narrow, so it needn't be nearer the real one than the gap without."], "caution": "Some of these results are doubtful; see the notes after them.", "values": {"static_permittivity": 13.0, "electronic_permittivity": 8.39, "ionic_permittivity": 4.59, "refractive_index": 2.9, "principal_refractive_indices": [2.729, 2.729, 3.208], "birefringence": 0.479, "reflectance_below_the_gap": 0.237, "electronic_polarisability_Å3_per_formula_unit": 38.7, "static_permittivity_tensor": [[11.3, 0, 0], [0, 11.3, 0], [0, 0, 16.4]], "electronic_permittivity_tensor": [[7.45, 0, 0], [0, 7.45, 0], [0, 0, 10.3]], "born_charges_e": [{"site": "Sr", "mean": 2.72, "tensor": [[2.98, 0, 0], [0, 2.98, 0], [0, 0, 2.19]]}, {"site": "Ga", "mean": 2.73, "tensor": [[2.24, 0, 0], [0, 2.19, 0], [0, 0, 3.75]]}, {"site": "Te", "mean": -2.04, "tensor": [[-1.85, -0.22, -0.22], [-0.22, -1.85, 0.22], [-0.45, 0.45, -2.42]]}], "infrared_active_frequencies_cm-1": [41, 67, 72, 90, 116, 175, 183, 205], "permittivity_that_each_adds": [0.28, 0.14, 0.3, 0.49, 1.36, 0.04, 1.27, 0.7], "other_optical_frequencies_cm-1": [80, 108, 119, 141, 236], "highest_polar_longitudinal_frequency_cm-1": 221}, "structure": {"cell": {"a": 8.256, "c": 6.685}, "sites": [["Sr", "2a", 0, 0, 0], ["Ga", "4c", 0, 0.5, 0], ["Te", "8j", 0.1747, 0.6747, 0.25]], "relaxed_in": "r²SCAN+rVV10", "starting_structure": "a calculated one from the Materials Project"}, "ground_state": {"method": "r²SCAN+rVV10", "program": "dft", "energy_above_hull_meV_per_atom": 11, "magnetic_order": "none"}, "notes_on_the_results": {"notes": ["The least direct gap is only 0.84 eV in r²SCAN+rVV10, whose gaps are usually too narrow, so the electronic permittivity and the figures that grow with it may be too large. In our tests r²SCAN's ε∞ was 7% above measurement in GaAs, but 29% in Cu₂O, whose band edge has d states.", "Of the 4.59 that the ions add to the mean permittivity, 1.36 comes from the vibration at 116 cm⁻¹ (kinetic energy 51% Sr and 43% Te), 1.27 from that at 183 cm⁻¹ (78% Ga and 22% Te) and 0.70 from that at 205 cm⁻¹ (67% Ga and 32% Te). The lowest vibration that adds 0.1 or more is at 41 cm⁻¹ (55% Te and 44% Sr), and adds 0.28. The polar vibrations' mean frequency, weighted by what each adds and taken over inverse squares, is 98 cm⁻¹.", "The lowest optical vibration's kinetic energy is 55% Te and 44% Sr, and the highest one's 76% Ga and 24% Te.", "The remaining notes are on the crystal's structure and ground state.", "The crystal lies 11 meV per atom above another structure of this formula, a measured one (COD 1536651) in space group Cccm."]}, "run_times": {"this_property": ["r²SCAN+rVV10 finite-difference Γ-point phonons with their ground state (7 atoms, 96 k-points): 58 s on 16 vCPUs (Intel Xeon).", "r²SCAN DFPT permittivity and Born charges with their ground state (7 atoms, 96 k-points, 7×7×7 k-mesh for the density and further k-points of its own for the field's response): 67 s on 16 vCPUs (Intel Xeon).", "Together these used 33 vCPU-minutes."]}}